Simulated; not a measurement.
{"formula": "SrAgCoF6", "space_group": "P4_2nm", "property": "Bader charges", "method": {"name": "r²SCAN+U (U = 2.3 eV on Co), with Bader's analysis of the density", "program": "our DFT code", "known_error": "In our tests on over 100 crystals, our DFT code's and VASP's mean charges of an element differed by 0.01 e in the median, and by about 0.3 e at most, in perchlorates, where our DFT code's match a calculation with all the electrons."}, "notes": ["A Bader charge is not an oxidation state: in a salt it's usually smaller, and in an alloy it also counts how the atoms share the space.", "Our own script averages the atoms' charges, and gives any maximum of the density on a bond between two like atoms of a non-metal or metalloid to those atoms.", "The remaining notes are on the crystal's structure and ground state.", "In our tests on five chlorides and bromides, the gap in r²SCAN with a U was up to 1.5 eV too narrow. We have tested no fluoride, whose gap may be several eV too narrow.", "r²SCAN+U can choose the wrong magnetic order, or give one to a crystal that really has none."], "structure": {"cell": {"a": 5.167, "c": 10.469}, "sites": [["Ag", "2a", 0, 0, 0], ["Sr", "2a", 0, 0, 0.329], ["Co", "2a", 0, 0, 0.6636], ["F", "4c", 0.1792, 0.1792, 0.8017], ["F", "4c", 0.1804, 0.1804, 0.5251], ["F", "4c", 0.2435, 0.2435, 0.1664]], "relaxed_in": "r²SCAN+U (U = 2.3 eV on Co)", "starting_structure": "a calculated one from the Alexandria database"}, "values": {"mean_charges_e": {"Ag": 0.83, "Sr": 1.74, "Co": 1.99, "F": -0.76}, "mean_basin_volumes_Å3": {"Ag": 20.3, "Sr": 17.6, "Co": 7.3, "F": 15.7}}, "ground_state": {"method": "r²SCAN+U", "program": "our DFT code", "energy_above_hull_meV_per_atom": 59, "magnetic_order": "antiferromagnetic"}, "run_times": {"this_property": ["Our DFT code, r²SCAN+U single point with Bader charges (36 atoms, 75 k-points, spin-polarised): 67 s on 16 vCPUs (Intel Xeon)."]}}